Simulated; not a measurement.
{"formula": "CaMn2Si2C", "space_group": "P4/mmm", "property": "optical response and colour of a metal", "method": {"name": "r²SCAN", "program": "dft", "known_error": "In our tests on 21 metals, its reflectance near 633 nm missed the measured one by 4 percentage points in the median, but by 19 to 28 in copper, TiN and AuAl₂, and in an earlier test by 38 in VN."}, "notes": ["The spectrum is that of independent particles, without local fields or spin–orbit coupling. The free electrons' damping isn't calculated, but taken as 0.1 eV. The transitions between bands are smeared by 0.1 eV, and their lifetimes, which would smooth peaks and dips, are left out.", "A reflectance is a flat surface's at normal incidence, and the colour is that of its mirror reflection in daylight. They and ε are means over polarisations. The film is free-standing and has that mean ε, and the sunlight is AM1.5G. The sphere is far smaller than the wavelength, and a value for a range is a mean over photon energy.", "These are the figures of the magnetic order that is given, and can change much with that order. The plasma energy and colour can be far off if the moments are false.", "The lowest plasmon is taken as the first energy at which ε₁ rises through zero with an ε₂ under 2, or under 5 if that zero is sharp. The strongest peak of energy loss can lie far higher. Over 8 eV ε₁ often grazes zero, so the plasmon can be many eV wide, and another zero could have counted. Its energy hasn't been tested against measurement.", "The remaining notes are on the crystal's structure and ground state.", "r²SCAN can give a metal moments that are too large, or that the real one lacks, and can choose the wrong order."], "values": {"unscreened_plasma_energy_of_free_electrons_eV": 2.66, "least_unscreened_plasma_energy_over_polarisations_eV": 1.62, "polarisation_of_plasmon_and_onset": "across c", "lowest_plasmon_eV": 16.55, "interband_onset_eV": null, "reflectance_percent": {"450 nm": 46, "550 nm": 51, "633 nm": 57, "650 nm": 57}, "permittivity_at_633_nm": {"ε1": -1.2, "ε2": 22}, "interband_ε2": {"0.5 eV": 25, "0.75 eV": 40, "1 eV": 44, "1.25 eV": 32, "1.5 eV": 25, "2 eV": 21, "3 eV": 13, "5 eV": 7.7}, "plasmonic_quality_−ε1/ε2_at_633_nm": 0.05, "colour_CIELAB": {"L*": 77, "a*": 2, "b*": 6, "C*": 6}, "sunlight_absorbed_by_an_opaque_piece_percent": 45, "daylight_through_a_10_nm_film_percent": 25, "width_of_hyperbolic_range_eV": 0.0, "absorption_of_a_small_sphere_in_water_um2_per_um3": {"400 to 700 nm": 16, "700 to 1350 nm": 4.7}, "mean_interband_ε2_from_800_to_2500_nm": 35}, "structure": {"cell": {"a": 3.993, "c": 5.393}, "sites": [["Ca", "1a", 0, 0, 0], ["Mn", "2e", 0, 0.5, 0.5], ["Si", "2h", 0.5, 0.5, 0.224], ["C", "1b", 0, 0, 0.5]], "relaxed_in": "r²SCAN", "starting_structure": "a calculated one, made by putting other elements into a structure from the Materials Project or the Crystallography Open Database and relaxing it with the learned potential PET-OMat"}, "ground_state": {"method": "r²SCAN", "program": "dft", "energy_above_hull_meV_per_atom": 139, "magnetic_order": "antiferromagnetic"}, "notes_on_the_results": {"notes": ["The free electrons' plasma energy is 2.66 eV (3.0 across c and 1.6 along c). The plasmon is given for light polarised across c, where the crystal conducts best. That polarisation's ε₁ first rises through zero at 0.50 eV, but with an ε₂ of 32 that is too damped to count as a plasmon. The lowest zero that is sharp, or has little loss, is the plasmon at 16.55 eV.", "Up to 8 eV, the mean ε₂ of the transitions between bands has a local peak of 44 at 1.0 eV. For light polarised across c, the ε₂ of the transitions between bands is already over 1 at 0.3 eV, the lowest energy that is looked at, so no onset is given. A clear window, in which it stays under 1 just above the plasmon, is looked for only where the plasmon lies under 5 eV.", "At 633 nm, by axis, ε is −3.9 + 20i across c and 4.3 + 26i along c.", "The absorption of a small sphere of it in water has no strong, clear peak between 0.5 and 5 eV, but rises to 62 μm² per μm³ by 5 eV. The sphere's plasmon needs ε₁ near −3.5 and a small ε₂.", "From 2.40 eV to 3.40 eV, ε₁ is negative for one polarisation and positive for another, and that is the widest of several such stretches. But to count as hyperbolic it has to be larger in size than ε₂ in both, and no such range is 0.05 eV wide. Within that stretch it comes nearest at 3.06 eV, where ε is 1.1 + 13i across c and −1.3 + 14i along c."]}, "run_times": {"this_property": ["r²SCAN single point with independent-particle optics (12 atoms, 486 k-points, 137 bands, k·p interpolation between the k-points, spin-polarised): 55 s on 16 vCPUs (AMD EPYC)."]}}